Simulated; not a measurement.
{"formula": "AgHgAsS3", "space_group": "Cc", "property": "relaxed structure and formation energy", "method": {"name": "r²SCAN", "program": "dft", "known_error": "On compounds other than oxides and halides in our tests, it missed measured formation enthalpies by 0.06 eV per atom and volumes by 1.6% on average. Its competing phases and elements may have used one too. Put on one zero, their energies agreed within 0.13 meV per atom in nine of ten, but about one magnetic run in fifty ended in another state."}, "notes": ["A learned potential took the relaxation's first steps, and DFT finished it. No distortion of lower symmetry was looked for, except any that an order of spins or orbitals brings, so the crystal may be unstable against one.", "The values with spin–orbit coupling rest on a further run, with no atom moved. All the others leave it out.", "The hull is built from a list of measured and predicted phases of these elements, in the same method. Most of those were relaxed by a learned potential and then loosely by DFT, which in a few left the potential's cell as it was.", "In our tests the cohesive energies of 22 transition metals missed by 0.4 eV per atom on average, and a compound carries its elements' errors in proportion.", "A label such as S1 counts that element's sites, in the structure's order.", "Our list of phases has no other structure of this formula, so none was compared.", "r²SCAN puts Cu's and Ag's filled d levels too high, so such a compound's gap is typically 0.6 to 1.1 eV too narrow, and can close."], "structure": {"cell": {"a": 6.701, "b": 11.339, "c": 7.848, "beta": 114.13}, "sites": [["Ag", "4a", 0, 0.0195, 0], ["Hg", "4a", 0.0231, 0.3189, 0.5332], ["As", "4a", 0.0278, 0.3528, 0.0485], ["S", "4a", 0.3953, 0.375, 0.1936], ["S", "4a", 0.4268, 0.0093, 0.1742], ["S", "4a", 0.469, 0.2855, 0.7377]], "relaxed_in": "r²SCAN", "before_relaxation": {"source": "a measured one from the Crystallography Open Database", "space_group": "Cc", "cell": {"a": 6.643, "b": 11.285, "c": 7.732, "beta": 115.16}, "sites": [["Ag", "4a", 0, 0.0221, 0], ["Hg", "4a", 0.0249, 0.3166, 0.5391], ["As", "4a", 0.0195, 0.3523, 0.0374], ["S", "4a", 0.3947, 0.3722, 0.1869], ["S", "4a", 0.4318, 0.0089, 0.1714], ["S", "4a", 0.4697, 0.2841, 0.7328]]}}, "values": {"formation_energy_eV_per_atom": -0.194, "energy_above_hull_meV_per_atom": 4, "cohesive_energy_eV_per_atom": 2.7, "band_gap_eV": 1.51, "gap_is_direct": false, "least_direct_gap_eV": 1.58, "density_g_per_cm3": 5.85, "volume_Å3_per_atom": 22.67, "magnetic_order": "none", "formation_energy_with_spin_orbit_eV_per_atom": -0.196, "band_gap_with_spin_orbit_eV": 1.51, "least_direct_gap_with_spin_orbit_eV": 1.57, "dimensions_of_bonding": 3, "is_polar": true, "nearest_neighbours_Å": {"As–S": 2.26, "Hg–S": 2.45, "Ag–S": 2.51}, "neighbours": {"Ag": "5 S (3 at 2.51 to 2.62, 1 at 2.95 and 1 at 3.31 Å) [1 more S at 3.66 Å]", "Hg": "4 S at 2.45 to 2.84 Å [HgS₄, with angles of 95 to 146°; 1 more S at 3.40 Å]", "As": "3 S (1 at 2.26, 1 at 2.27 and 1 at 2.30 Å) [AsS₃ trigonal pyramid]", "S1": "1 As at 2.27 Å, 2 Ag at 2.51 and 2.52 Å and 1 Hg at 2.84 Å", "S2": "1 As at 2.26 Å, 1 Hg at 2.45 Å and 1 Ag at 2.62 Å", "S3": "1 As at 2.30 Å, 2 Hg at 2.49 and 2.78 Å and 2 Ag at 2.95 and 3.31 Å"}, "shortest_distances_of_other_pairs_Å": {"Ag–Hg": 3.78, "Ag–Ag": 3.95}, "lowest_mixture_of_other_formulas": [{"formula": "AgAsS2", "space_group": "R-3", "share_of_atoms": 0.667, "formation_energy_eV_per_atom": -0.177, "structure_is_from": "the Materials Project"}, {"formula": "HgS", "space_group": "P3_221", "share_of_atoms": 0.333, "formation_energy_eV_per_atom": -0.24, "structure_is_from": "the Materials Project"}], "energy_above_that_mixture_meV_per_atom": 4}, "measured": ["Measured at an unlisted temperature: a = 6.643 Å, b = 11.285 Å, c = 7.732 Å and β = 115.16° (Nakai and Appleman, American Mineralogist 68, 235, 1983; COD 9000870). The relaxed volume is 3.7% larger. In the measured cell, the relaxed fractional coordinates put every atom within 0.08 Å of its measured place.", "The measured optical gap is 1.9 eV, at an unstated temperature, taken here to be of the form with space group Cc (Tang et al., Inorganic Chemistry, 2023).", "The measured hardness is 1.13 GPa, a Vickers hardness, under 0.245 N, by microindentation, on natural grains (Johan et al., Bulletin de la Société française de Minéralogie et de Cristallographie, 1974).", "Measured: density 6.11 g/cm³ (laffittite).", "Measured: density 6.15 g/cm³ (laffittite, calculated from lattice parameters, X-ray).", "Measured: volume 21.86 Å³/atom (diffraction)."], "notes_on_the_results": {"notes": ["Through its 5 S, Ag shares edges with 2 Ag and 1 Hg, and corners with 5 Hg and 5 As. Through its 4 S, Hg shares an edge with 1 Ag, and corners with 5 Ag, 2 Hg (Hg–S–Hg 108°) and 4 As. Through its 3 S, As shares corners with 5 Ag and 4 Hg.", "The formation energy is relative to fcc Ag, solid Hg, black As (not its usual form) and orthorhombic S₈.", "No moments survive from a start with parallel spins.", "The band gap is indirect, from a point near k = (0.06, 1, 0.26) to Γ. The least direct gap lies at Γ. Here k is in the reciprocal axes of the conventional cell."]}, "run_times": {"relaxation_and_ground_state": ["r²SCAN single point, 2 runs (12 atoms): 12 s (3×3×3 k-mesh) and 21 s (36 k-points, spin-polarised) on 4 vCPUs (AMD EPYC).", "r²SCAN single point (12 atoms, 180 k-points): 14 s on 16 vCPUs (AMD EPYC).", "r²SCAN relaxation (12 atoms, 36 k-points, 8 steps): 37 s on 4 vCPUs (AMD EPYC).", "r²SCAN single point with band energies (12 atoms, 36 k-points, bands at 79 k-points): 14 s on 16 vCPUs (AMD EPYC).", "r²SCAN single point with band energies (12 atoms, 36 k-points, bands at 17 k-points): 19 s on 4 vCPUs (AMD EPYC).", "r²SCAN+SOC single point with band energies (12 atoms, 3×3×3 k-mesh, bands at 12 k-points): 19 s on 16 vCPUs (AMD EPYC).", "Together these used 18 vCPU-minutes."]}}